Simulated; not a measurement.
{"formula": "Nb3Pb", "space_group": "Pm-3n", "property": "relaxed structure and ground state", "method": {"name": "RPBE", "program": "dft", "in_general": "The crystal is relaxed with density functional theory in a plane-wave PAW code, using RPBE, a GGA functional, with spin. DFT starts from a learned potential's guess (PET-MAD or PET-OMat) where that lies near the starting structure, and from the starting structure too where the guess goes far. A few collinear magnetic orders are tried wherever a moment survives, and the relaxation keeps the starting symmetry unless such an order lowers it. All this is at 0 K, for perfectly ordered crystals, without zero-point energy, spin–orbit coupling, a Hubbard U or long-range dispersion forces."}, "structure": {"cell": {"a": 5.404}, "sites": [["Nb", "6c", 0.25, 0, 0.5], ["Pb", "2a", 0, 0, 0]], "relaxed_in": "RPBE", "starting_structure": "a measured one from the Crystallography Open Database", "before_relaxation": {"space_group": "Pm-3n", "cell": {"a": 5.27}, "sites": [["Nb", "6c", 0.25, 0, 0.5], ["Pb", "2a", 0, 0, 0]]}}, "values": {"volume_Å3_per_atom": 19.72, "density_g_per_cm3": 10.23, "formation_energy_eV_per_atom": 0.134, "band_gap_eV": 0.0, "magnetic_order": "none"}, "measured": ["Measured at an unlisted temperature: a = 5.270 Å (Monatshefte für Chemie 94, 473, 1963; COD 1523834). The relaxed volume is 7.8% larger."], "notes_on_the_results": {"notes": ["Relaxed Nb₃Pb: space group Pm-3n, 8 atoms in the primitive cell, 19.72 Å³ per atom, 10.23 g/cm³", "Neighbours: Nb has 10 Nb (2 at 2.70 and 8 at 3.31 Å) and 4 Pb at 3.02 Å. Pb has 12 Nb at 3.02 Å [icosahedron].", "Formation energy: 0.134 eV per atom, from bcc Nb (space group Im-3m) and fcc Pb (space group Fm-3m).", "Magnetism: no moments. No lower state came from starting with parallel or opposed spins. The first, coarse run had moments, which died in the relaxation.", "Band gap (RPBE): none, so it is a metal. The density of states at the Fermi level, averaged over about 0.1 eV, is 1.83 per eV per atom."]}, "run_times": {"this_calculation": ["RPBE single point, 11 runs: from 4 s (8 atoms, 256 k-points, light settings) to 57 s (16 atoms, 128 k-points, spin-polarised, light settings) on 4 vCPUs, summing to 3.1 min.", "RPBE relaxation, 2 runs (8 atoms, 256 k-points, spin-polarised, 4 steps): 9 s each on 4 vCPUs (AMD EPYC).", "RPBE single point with band energies, 2 runs (8 atoms, 250 k-points, bands at 68 k-points): 20 to 25 s each on 4 vCPUs (Intel Xeon).", "Together these used 17 vCPU-minutes."]}}